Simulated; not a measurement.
{"formula": "Rh5InGa4", "space_group": "P4/mmm", "property": "plasma frequency and Fermi velocity", "method": {"name": "r²SCAN", "program": "The DFT code and BoltzTraP2 26.3.1", "known_error": "In our tests on 28 metals, its plasma frequencies missed the measured ones by 13% in the median and were mostly too high, most of all in the magnets Fe and FeSn, at 1.7 and 2.6 times the measured."}, "notes": ["BoltzTraP2 interpolated the bands from 952 irreducible k-points. The sums over the Fermi surface are at 300 K, without spin–orbit coupling. The plasma frequency is Drude's, unscreened. All electrons are taken to have one mean free path λ, which isn't calculated. Correlations that make electrons heavier are left out."], "values": {"plasma_frequency_eV": 4.79, "rms_fermi_velocity_1e5_m_per_s": 6.94, "resistivity_times_mean_free_path_1e-16_ohm_m2": 17.3, "lowest_plasma_frequency_eV": 4.65, "highest_plasma_frequency_eV": 4.85, "resistivity_times_mean_free_path_along_best_axis_1e-16_ohm_m2": 17.1, "resistivity_times_mean_free_path_along_worst_axis_1e-16_ohm_m2": 17.7}, "structure": {"cell": {"a": 2.986, "c": 15.848}, "sites": [["Rh", "1a", 0, 0, 0], ["Rh", "2g", 0, 0, 0.1893], ["Rh", "2g", 0, 0, 0.3797], ["In", "1d", 0.5, 0.5, 0.5], ["Ga", "2h", 0.5, 0.5, 0.0961], ["Ga", "2h", 0.5, 0.5, 0.2894]], "relaxed_in": "r²SCAN", "starting_structure": "a calculated one from the Open Quantum Materials Database"}, "ground_state": {"method": "r²SCAN", "program": "dft", "energy_above_hull_meV_per_atom": 0, "magnetic_order": "none"}, "notes_on_the_results": {"notes": ["The plasma frequency is 4.85 eV in the ab plane and 4.65 along c, with a root mean square of 4.79. On their own k-mesh, these sums have 0.26 states per eV and atom at the Fermi level.", "The resistivity times λ is 17.1 × 10⁻¹⁶ Ω m² in the ab plane and 17.7 along c, with a harmonic mean of 17.3."]}, "run_times": {"this_property": ["r²SCAN single point with band energies (10 atoms, 324 k-points, bands at 63 k-points): 17 s on 4 vCPUs (AMD EPYC).", "r²SCAN single point with band energies, 6 runs (10 atoms, 324 k-points): from 8 s (bands at 156 k-points) to 20 s (bands at 952 k-points) on 16 vCPUs (AMD EPYC), summing to 84 s.", "BoltzTraP2, band interpolation and Boltzmann transport, 4 runs (10 atoms): from 9 s (11 bands, 63 irreducible k-points) to 15 s (12 bands, 952 irreducible k-points) on 4 vCPUs (AMD EPYC), summing to 45 s.", "Together these used 27 vCPU-minutes."]}}